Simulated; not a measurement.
{"formula": "LuBiO4", "space_group": "P2/c", "property": "band gap under pressure", "method": {"name": "r²SCAN, from cells of slightly less and more volume with the shape and atoms relaxed, at 0 K", "program": "dft", "known_error": "In our tests of r²SCAN on nine mostly stiff crystals without moments, the gap's dE/d ln V was on average 1.0 eV from the measured one and its dE/dP 7 meV per GPa, though a soft crystal's error per GPa can be many times that."}, "notes": ["The slopes leave out spin–orbit coupling, which can change them."], "caution": "Some of these results are doubtful; see the notes after them.", "values": {"gap_slope_with_pressure_meV_per_GPa": null, "gap_slope_with_log_volume_eV": null, "least_direct_gap_slope_with_log_volume_eV": null, "hydrostatic_bulk_modulus_GPa": 139}, "structure": {"cell": {"a": 5.184, "b": 5.415, "c": 5.404, "beta": 92.38}, "sites": [["Lu", "2e", 0, 0.2413, 0.25], ["Bi", "2f", 0.5, 0.7318, 0.25], ["O", "4g", 0.2424, 0.0502, 0.5575], ["O", "4g", 0.2463, 0.4542, -0.0341]], "relaxed_in": "r²SCAN", "starting_structure": "a calculated one, made by putting other elements into a structure from the Materials Project or the Crystallography Open Database and relaxing it with the learned potential PET-OMat"}, "ground_state": {"method": "r²SCAN", "program": "dft", "energy_above_hull_meV_per_atom": 0, "band_gap_eV": 0.97, "band_gap_with_spin_orbit_eV": 0.94, "magnetic_order": "none"}, "notes_on_the_results": {"notes": ["With 2% less and more volume (steps of 0.02 in ln V), and the shape and atoms relaxed, the pressure changes by +3.08 and −2.47 GPa, which is a bulk modulus of 139 GPa. Each 1% of volume changes a by 0.32%, b by 0.48% and c by 0.26%, and the angles too.", "The r²SCAN gap changes by +29 meV when squeezed and by −56 meV when stretched. Those make no single slope. The squeezed side alone gives a dE/d ln V of −1.47 eV and the stretched side −2.81, and neither counts as a result.", "The least direct gap changes by −15 meV when squeezed and by −52 meV when stretched. Those make no single slope. The squeezed side alone gives a dE/d ln V of 0.73 eV and the stretched side −2.59, and neither counts as a result.", "The remaining notes are on the crystal's structure and ground state.", "At its size, the gap in r²SCAN is typically 20 to 40% too narrow, by our tests, and can be under half the real one."]}, "run_times": {"this_property": ["r²SCAN relaxation in a fixed cell, 9 runs (12 atoms, 250 k-points): from 11 s (1 step) to 30 s (4 steps) on 16 vCPUs, summing to 3.1 min.", "r²SCAN single point with band energies (12 atoms, 54 k-points, bands at 46 k-points): 15 s on 4 vCPUs (AMD EPYC).", "r²SCAN single point with band energies, 2 runs (12 atoms, 150 k-points, bands at 81 k-points): 9 to 11 s each on 16 vCPUs (AMD EPYC).", "Together these used 56 vCPU-minutes."]}}